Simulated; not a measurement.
{"material": "amorphous SiO₂/largely crystalline HfO₂ with an oxide layer of 75% Lu and 25% P", "family": "dipole layers between amorphous silica and largely crystalline hafnia", "design": {"dopant": "Lu", "codopant": "P", "share": 25}, "added_cations_1e14_per_cm2": {"Lu": 5.44, "P": 1.81}, "method": "Learned potentials made this structure. NEP89 quenched the two films, and PET-MAD relaxed them, and then, with every mass set to 25 u, melted the middle of the stack at 5000 K, held it at 3200 K for 4.5 ps, cooled it to 1400 K in 9 ps and then to 100 K, and relaxed it. r²SCAN at 500 eV (PAW, Γ point, dipole correction) then relaxed it for up to 12 steps, towards 0.12 eV/Å. Atoms tagged 0 stayed where the potentials put them, and those tagged 2 moved as one body. The undoped stacks' and crystalline oxides' values were calculated beforehand in the DFT code, with the same PAW files. A threshold shift is the vacuum step of a blank, which is the same stack with a layer of HfO₂, less this stack's. In trials with P alone, no chain of bonds joined the silica to the hafnia in 3 of 16 cells. The shift of such a cell is that of two separate faces with the oxide between them, and not of a bonded gate stack.", "check_against_measurements": "This method missed its check: for six elements, differences between mean shifts were 0.32 V off, where 0.25 was allowed and predicting no change gives 0.44. That supports a large change's direction, and not its size. The other quantities are unchecked. No measured shift was compared for Lu. No measured shift was compared for P.", "limits": "There is no silicon channel, gate metal or fixed charge, and the layer was put at the interface by hand. The potentials have no explicit long-range electrostatics. PET-MAD's energies favour large dipoles more than r²SCAN's do, so it probably exaggerates differences between layers. The slab's free faces can set its gap. The melt's height is fixed by an assumed volume for each oxide, which the added thickness mostly repeats.", "note": "This is one small glass. Its step scatters from glass to glass by 0.6 to 1.2 V, depending on the layer, so only the mean of many is a prediction. A state's shares are as the DFT code divides it among the atoms, and another division would give other shares.", "zero_of_the_shifts": "The blank only adds HfO₂ to HfO₂, which should shift nothing, yet its vacuum step lies 0.26 ± 0.05 V from that of the stack with no layer, for an unknown cause. So the zero of these shifts is unsure by about that much, and those from the blank were mostly more negative than the measured ones.", "threshold_shift_of_all_cells_V": {"mean": -0.301, "standard_error": 0.088, "cells": 125, "mean_from_the_stack_with_no_layer": -0.046}, "r2SCAN": {"vacuum_step_hafnia_less_silica_eV": -1.018, "slab_gap_eV": 3.33, "highest_filled_state_shares": {"Si": 0.0, "O": 0.89, "Hf": 0.03, "P": 0.0, "Lu": 0.08}, "lowest_empty_state_shares": {"Si": 0.0, "O": 0.39, "Hf": 0.61, "P": 0.0, "Lu": 0.0}, "threshold_shift_V": -0.143, "largest_force_left_eV_per_angstrom": 0.11, "dopants": {"Lu": {"effective_coordination_number": 5.4, "oxygen_bond_angstrom": 2.22, "share_of_its_oxygens_on_Si": 0.46, "share_of_its_oxygens_on_Hf": 0.54}, "P": {"effective_coordination_number": 3.95, "oxygen_bond_angstrom": 1.541, "share_of_its_oxygens_on_Si": 0.12, "share_of_its_oxygens_on_Hf": 0.5}}, "Si_O_Si_bridges": 41, "oxygens_on_one_Si": 14, "O_O_bonds": 0}, "structure_from_the_learned_potentials": {"cell_angstrom": [10.5, 10.5, 30.0], "elements": "Si Si O O Si O Si O Si Si O O O O O O Si O O Si O O Si O O O O O Si O O O O Si O O Si Si O O Si O Si Si O O Si Si O O O O O O Si O O O O O O O Si O O Si O Si Si O O Si O O O O O O Hf O Hf O O O Hf O O O O O O O Hf O O Hf O O O Hf O Hf Hf Hf Hf O Hf O Hf Hf O Hf O O O O O Hf O O Hf Hf O O Hf Hf O O O O O O O O O Hf Hf O O O Hf O Hf Hf O P O O O O Lu O O O Lu Lu Lu O O O P O O Lu O Lu", "tags": "0101000011100001110111100100111111100110000111000101011000111001111011102221111221112111112212221111212212212112212121122121211112111222112111121111111111111111111111", "positions_angstrom": [[4.026, 0.804, 6.278], [8.889, 4.684, 10.494], [7.85, 9.579, 5.432], [8.119, 5.979, 9.925], [6.425, 9.243, 6.19], [7.815, 1.216, 8.646], [9.622, 6.257, 6.107], [5.628, 2.714, 8.925], [6.457, 8.168, 11.626], [3.085, 2.177, 11.031], [9.963, 7.941, 17.892], [0.784, 2.546, 5.587], [5.471, 4.987, 5.638], [0.204, 5.222, 5.407], [9.85, 6.064, 7.726], [6.205, 7.614, 10.113], [7.031, 2.222, 9.646], [1.83, 9.502, 9.204], [6.724, 6.075, 7.699], [6.641, 6.251, 9.326], [10.361, 4.473, 9.844], [2.129, 2.288, 12.317], [10.423, 1.237, 15.817], [9.876, 7.841, 5.76], [8.093, 5.905, 5.598], [5.654, 7.314, 12.753], [2.8, 4.302, 5.526], [1.184, 4.244, 7.6], [4.985, 8.187, 13.968], [6.786, 1.556, 11.082], [1.409, 6.598, 9.15], [2.146, 1.589, 9.825], [0.703, 4.347, 13.884], [4.681, 3.993, 9.23], [5.549, 5.185, 9.855], [3.598, 0.368, 7.811], [8.024, 10.09, 8.555], [2.24, 8.261, 12.915], [5.975, 9.705, 11.762], [4.524, 2.376, 6.122], [1.084, 0.961, 5.89], [5.212, 10.276, 5.806], [9.383, 9.387, 6.002], [9.122, 8.948, 11.119], [9.186, 4.922, 12.045], [4.28, 1.188, 11.475], [1.238, 4.073, 5.988], [2.177, 0.593, 8.6], [4.113, 4.438, 7.779], [6.009, 9.22, 14.579], [6.049, 7.687, 5.791], [3.622, 3.58, 10.395], [2.629, 0.649, 5.41], [8.137, 9.496, 9.996], [9.684, 4.064, 13.331], [6.734, 9.429, 7.792], [9.28, 9.691, 7.607], [1.032, 0.646, 7.478], [8.009, 3.447, 9.984], [3.661, 8.956, 13.378], [2.278, 8.037, 11.29], [10.432, 10.447, 5.309], [4.257, 4.004, 6.222], [9.49, 10.102, 12.133], [4.613, 7.444, 17.722], [1.39, 8.086, 9.933], [10.326, 8.162, 10.433], [0.467, 5.274, 8.62], [5.757, 0.787, 12.062], [8.081, 8.041, 12.057], [9.452, 0.474, 14.716], [6.55, 6.152, 6.105], [5.501, 9.77, 23.879], [7.967, 8.35, 22.537], [2.952, 9.893, 23.992], [7.656, 8.201, 18.433], [4.494, 7.203, 15.226], [0.212, 1.094, 21.979], [8.902, 4.59, 16.494], [10.475, 9.921, 24.035], [9.803, 1.346, 23.683], [3.915, 2.134, 15.806], [0.125, 8.16, 21.883], [2.401, 4.676, 18.576], [9.57, 4.684, 23.55], [2.232, 6.81, 13.61], [7.688, 2.692, 20.42], [7.714, 6.548, 20.57], [8.114, 4.445, 18.503], [0.204, 4.786, 21.926], [3.063, 6.551, 23.92], [7.991, 4.498, 22.366], [1.209, 6.377, 18.479], [0.567, 3.01, 23.829], [8.436, 6.376, 24.01], [6.723, 9.955, 22.31], [10.281, 2.916, 20.12], [6.788, 1.147, 16.416], [2.418, 10.123, 20.401], [9.049, 4.414, 20.321], [5.531, 1.294, 22.074], [3.833, 8.305, 19.952], [4.206, 8.233, 23.431], [1.896, 3.006, 22.304], [9.071, 1.228, 20.162], [2.719, 8.26, 22.017], [1.608, 9.956, 22.386], [2.398, 7.066, 16.532], [4.258, 1.046, 23.683], [3.917, 1.12, 20.001], [10.134, 6.222, 19.726], [9.628, 8.025, 23.587], [0.376, 6.436, 23.891], [4.963, 6.634, 20.004], [2.797, 4.798, 22.076], [2.563, 1.433, 18.437], [5.784, 1.737, 24.691], [3.803, 4.949, 20.12], [10.304, 9.933, 19.692], [8.654, 2.956, 24.391], [6.932, 6.325, 22.493], [1.278, 5.941, 15.107], [8.042, 0.866, 22.962], [3.34, 3.002, 20.568], [4.326, 4.934, 23.585], [9.048, 8.246, 20.019], [8.519, 1.295, 18.354], [4.812, 9.89, 19.463], [10.171, 6.984, 14.77], [3.482, 3.01, 23.754], [4.999, 4.459, 18.42], [2.112, 8.308, 18.656], [0.228, 5.376, 16.951], [5.555, 6.762, 23.867], [2.736, 1.142, 22.162], [1.69, 6.46, 22.322], [3.501, 3.213, 17.499], [2.355, 6.46, 20.312], [6.014, 4.289, 24.371], [5.355, 4.948, 21.882], [6.959, 2.46, 18.043], [7.944, 9.933, 20.6], [1.4, 10.172, 18.53], [6.844, 2.803, 23.452], [1.213, 1.569, 14.86], [3.775, 7.804, 16.495], [0.4, 0.238, 16.949], [5.061, 1.948, 18.513], [5.991, 1.306, 13.587], [9.463, 2.499, 13.002], [2.601, 2.995, 14.382], [5.255, 8.505, 21.721], [8.589, 4.388, 14.488], [3.625, 9.315, 16.377], [6.413, 6.172, 18.543], [9.394, 8.775, 14.134], [0.416, 0.928, 12.933], [2.634, 4.361, 15.92], [7.104, 3.61, 16.374], [8.038, 6.496, 16.79], [8.578, 7.911, 17.185], [1.036, 9.247, 13.401], [9.644, 2.614, 16.183], [5.11, 0.332, 15.613], [8.45, 8.872, 16.059], [7.765, 2.135, 14.778]]}, "structure_after_r2SCAN": {"cell_angstrom": [10.5, 10.5, 30.0], "elements": "Si Si O O Si O Si O Si Si O O O O O O Si O O Si O O Si O O O O O Si O O O O Si O O Si Si O O Si O Si Si O O Si Si O O O O O O Si O O O O O O O Si O O Si O Si Si O O Si O O O O O O Hf O Hf O O O Hf O O O O O O O Hf O O Hf O O O Hf O Hf Hf Hf Hf O Hf O Hf Hf O Hf O O O O O Hf O O Hf Hf O O Hf Hf O O O O O O O O O Hf Hf O O O Hf O Hf Hf O P O O O O Lu O O O Lu Lu Lu O O O P O O Lu O Lu", "tags": "0101000011100001110111100100111111100110000111000101011000111001111011102221111221112111112212221111212212212112212121122121211112111222112111121111111111111111111111", "positions_angstrom": [[4.026, 0.804, 6.278], [8.873, 4.654, 10.5], [7.85, 9.579, 5.432], [8.101, 5.943, 9.922], [6.425, 9.243, 6.19], [7.815, 1.216, 8.646], [9.622, 6.257, 6.107], [5.628, 2.714, 8.925], [6.374, 8.095, 11.598], [3.024, 2.155, 11.013], [9.828, 7.78, 17.93], [0.784, 2.546, 5.587], [5.471, 4.987, 5.638], [0.204, 5.222, 5.407], [9.85, 6.064, 7.726], [6.17, 7.592, 10.067], [7.01, 2.195, 9.657], [1.812, 9.508, 9.227], [6.724, 6.075, 7.699], [6.628, 6.225, 9.318], [10.337, 4.459, 9.826], [2.057, 2.231, 12.293], [10.306, 1.117, 15.838], [9.876, 7.841, 5.76], [8.093, 5.905, 5.598], [5.553, 7.2, 12.684], [2.8, 4.302, 5.526], [1.184, 4.244, 7.6], [4.926, 8.034, 13.95], [6.716, 1.481, 11.06], [1.394, 6.596, 9.16], [2.095, 1.619, 9.788], [0.614, 4.235, 13.892], [4.668, 3.977, 9.236], [5.539, 5.163, 9.861], [3.598, 0.368, 7.811], [8.024, 10.09, 8.555], [2.166, 8.196, 12.939], [5.879, 9.625, 11.732], [4.524, 2.376, 6.122], [1.084, 0.961, 5.89], [5.212, 10.276, 5.806], [9.383, 9.387, 6.002], [9.052, 8.888, 11.123], [9.168, 4.881, 12.054], [4.196, 1.115, 11.407], [1.238, 4.073, 5.988], [2.177, 0.593, 8.6], [4.113, 4.438, 7.779], [5.982, 9.048, 14.543], [6.049, 7.687, 5.791], [3.606, 3.552, 10.399], [2.629, 0.649, 5.41], [8.116, 9.48, 9.987], [9.599, 3.98, 13.332], [6.734, 9.429, 7.792], [9.28, 9.691, 7.607], [1.032, 0.646, 7.478], [7.992, 3.4, 10.039], [3.602, 8.854, 13.422], [2.242, 8.022, 11.311], [10.432, 10.447, 5.309], [4.257, 4.004, 6.222], [9.376, 10.026, 12.17], [4.535, 7.25, 17.699], [1.364, 8.081, 9.95], [10.296, 8.148, 10.456], [0.467, 5.274, 8.62], [5.664, 0.705, 12.007], [7.994, 7.959, 12.019], [9.338, 0.383, 14.718], [6.55, 6.152, 6.105], [5.344, 9.569, 23.882], [7.81, 8.15, 22.539], [2.795, 9.692, 23.995], [7.511, 8.05, 18.442], [4.446, 7.031, 15.195], [0.058, 0.91, 21.987], [8.785, 4.449, 16.514], [10.318, 9.72, 24.038], [9.646, 1.146, 23.685], [3.791, 1.957, 15.817], [-0.041, 7.958, 21.88], [2.263, 4.477, 18.582], [9.413, 4.483, 23.552], [2.125, 6.734, 13.607], [7.524, 2.517, 20.452], [7.57, 6.347, 20.568], [7.967, 4.261, 18.492], [0.034, 4.585, 21.926], [2.906, 6.35, 23.922], [7.834, 4.298, 22.368], [1.071, 6.192, 18.486], [0.41, 2.809, 23.831], [8.279, 6.175, 24.013], [6.566, 9.754, 22.312], [10.108, 2.721, 20.083], [6.636, 1.032, 16.352], [2.265, 9.926, 20.398], [8.888, 4.214, 20.332], [5.374, 1.093, 22.076], [3.696, 8.113, 19.96], [4.049, 8.032, 23.433], [1.739, 2.805, 22.306], [8.882, 1.047, 20.143], [2.562, 8.059, 22.019], [1.451, 9.755, 22.388], [2.335, 6.899, 16.504], [4.101, 0.846, 23.686], [3.766, 0.928, 19.996], [10.009, 6.009, 19.719], [9.471, 7.825, 23.59], [0.219, 6.235, 23.894], [4.819, 6.434, 20.014], [2.64, 4.597, 22.078], [2.417, 1.23, 18.441], [5.627, 1.536, 24.694], [3.661, 4.751, 20.126], [10.143, 9.763, 19.699], [8.497, 2.755, 24.394], [6.775, 6.124, 22.495], [1.171, 5.833, 15.094], [7.885, 0.665, 22.964], [3.191, 2.804, 20.589], [4.169, 4.733, 23.587], [8.895, 8.077, 20.039], [8.313, 1.106, 18.346], [4.696, 9.7, 19.536], [10.079, 6.894, 14.762], [3.325, 2.81, 23.756], [4.871, 4.262, 18.433], [1.983, 8.116, 18.639], [0.113, 5.252, 16.919], [5.398, 6.562, 23.869], [2.579, 0.941, 22.164], [1.532, 6.259, 22.324], [3.349, 3.03, 17.508], [2.222, 6.264, 20.316], [5.857, 4.088, 24.373], [5.198, 4.735, 21.887], [6.784, 2.302, 17.993], [7.788, 9.736, 20.612], [1.243, 9.971, 18.538], [6.686, 2.603, 23.454], [1.088, 1.478, 14.874], [3.712, 7.62, 16.468], [0.273, 0.092, 16.954], [4.91, 1.76, 18.519], [5.856, 1.195, 13.546], [9.353, 2.423, 12.979], [2.53, 2.878, 14.395], [5.11, 8.28, 21.741], [8.503, 4.277, 14.494], [3.57, 9.13, 16.356], [6.282, 5.988, 18.542], [9.277, 8.685, 14.153], [0.314, 0.856, 12.934], [2.524, 4.222, 15.933], [6.968, 3.486, 16.336], [7.919, 6.359, 16.796], [8.448, 7.769, 17.209], [0.96, 9.184, 13.409], [9.52, 2.482, 16.231], [4.995, 0.168, 15.53], [8.349, 8.743, 16.095], [7.649, 2.049, 14.745]]}, "run_times": ["melt and quench of 2 cells with the learned potential PET-MAD, 64 runs (166 atoms): 4,031 to 7,036 s each on 4 vCPUs (AMD EPYC).", "r²SCAN relaxation, 126 runs (166 atoms): 109 to 1,159 s each on 16 vCPUs (AMD EPYC, Intel Xeon).", "HSE06 single point, 4 runs (166 atoms): 487 to 1,197 s each on 16 vCPUs (AMD EPYC, Intel Xeon)."]}